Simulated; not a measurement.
{"formula": "Sr2Ir3Sn", "space_group": "R-3m", "property": "orbital make-up of the electronic states", "method": {"name": "r²SCAN, with Löwdin's projections of the states", "program": "our DFT code", "known_error": "In our tests on 61 crystals, our DFT code and VASP agreed within 0.05 eV on a centre and 1 point on a share nine times in ten, but another choice of orbitals often changes a share by 10 to 60% of itself, and typically moves a centre by 0.1 eV, or by 0.3 for an early metal's d and 0.7 for a metal's p."}, "notes": ["Our DFT code projects the states on free atoms' orbitals, made orthogonal by Löwdin's method, and our own script averages over energy, so counts and shares are approximate.", "A shell's centre is the mean energy of the middle 80% of its filled states, over all its element's atoms, and its marks are the means around their 10% and 90% points. Its count includes its share of the bonds, so a formally empty shell has one too.", "Energies are from the Fermi level, and states are counted down to −12 eV, or −17 for Sn 5s and Sn 5p. A shell may have gaps between its marks, so its centre is a mean and needn't be a level. Weight in a distant band can pull a mark far out, and the centre too.", "Densities of states are of both spins, and are converged to about 5%, except beside narrow peaks and in dips. Those at the Fermi level are averaged over about 0.1 eV, so beside a steep edge they take in its tail.", "The rest of the states lies in shells that aren't named, such as most elements' outer s, or in no orbital, as between the atoms. Most metals' empty p shells aren't projected on, so their neighbours' counts and shares take in part of that weight.", "The empty d shell of Sr is projected on for the shares, and not for the counts.", "The d shell of Sr is wide enough to take in part of the neighbours' states, so its weight at the Fermi level can be too high.", "These states are calculated without spin–orbit coupling, which would split Ir 5d and Sn 5p."], "caution": "The crystal's structure or ground state is in some doubt; see the notes after the results.", "structure": {"cell": {"a": 5.708, "c": 13.059}, "sites": [["Sr", "6c", 0, 0, 0.3769], ["Ir", "9d", 0.5, 0, 0.5], ["Sn", "3a", 0, 0, 0]], "relaxed_in": "r²SCAN", "starting_structure": "a calculated one from the Alexandria database"}, "values": {"filled_shells": {"Ir 5d": {"electrons_per_atom": 8.3, "centre_eV": -2.12, "lower_mark_eV": -4.0, "upper_mark_eV": -0.5}, "Sn 5s": {"electrons_per_atom": 1.4, "centre_eV": -8.25, "lower_mark_eV": -9.3, "upper_mark_eV": -3.2}, "Sn 5p": {"electrons_per_atom": 3.0, "centre_eV": -3.52, "lower_mark_eV": -5.7, "upper_mark_eV": -1.0}}, "states_at_the_fermi_level_per_eV_per_atom": 0.61, "mean_states_per_eV_per_atom_in_ranges_from_the_fermi_level": {"−1.5 to 0 eV": 1.07, "−0.3 to 0 eV": 0.92, "0 to 0.3 eV": 0.43, "0 to 1.5 eV": 0.48}, "shares_at_the_fermi_level_percent": {"Ir 5d": 70, "Sr 4d": 9, "Sn 5p": 8, "Sn 5s": 2, "the rest": 11}, "states_at_the_fermi_level_per_eV_per_atom_of_its_element": {"Sr 4d": 0.16, "Ir 5d": 0.85, "Sn 5s": 0.079, "Sn 5p": 0.28}}, "ground_state": {"method": "r²SCAN", "program": "our DFT code", "energy_above_hull_meV_per_atom": 110, "magnetic_order": "none"}, "notes_on_the_results": {"notes": ["Within 1.5 eV of the Fermi level the density of states, per eV and atom and averaged over about 0.1 eV, is highest (1.28) at −0.60 eV. Within 1.5 eV of the Fermi level it is lowest (0.34) at +0.25 eV.", "The remaining notes are on the crystal's structure and ground state.", "Spin–orbit coupling takes the ground state's density of states at the Fermi level from 0.61 to 0.92 per eV per atom. So large a change may come from a sharp peak, and is then unreliable."]}, "run_times": {"this_property": ["Our DFT code, r²SCAN single point with density of states, 2 runs (6 atoms, 8×8×8 k-mesh, 14×14×14 k-mesh for the density of states): 10 to 12 s each on 16 vCPUs (AMD EPYC).", "Of these, the runs added for the analysis of the shells (methods run: r²SCAN) used 3.2 vCPU-minutes.", "Of these, the runs added for the analysis of the Fermi level (methods run: r²SCAN) used 2.7 vCPU-minutes.", "A calculation may also rest on runs that weren't added for it."]}}